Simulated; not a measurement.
{"formula": "Sc2PO", "space_group": "R-3m", "property": "optical response and colour of a metal", "method": {"name": "r²SCAN", "program": "dft", "known_error": "In our tests on 21 metals, its reflectance near 633 nm missed the measured one by 4 percentage points in the median, but by 19 to 28 in copper, TiN and AuAl₂, and in an earlier test by 38 in VN."}, "notes": ["The spectrum is that of independent particles, without local fields or spin–orbit coupling. The free electrons' damping isn't calculated, but taken as 0.1 eV. The transitions between bands are smeared by 0.1 eV, and their lifetimes, which would smooth peaks and dips, are left out.", "A reflectance is a flat surface's at normal incidence, and the colour is that of its mirror reflection in daylight. They and ε are means over polarisations. The film is free-standing and has that mean ε, and the sunlight is AM1.5G. The sphere is far smaller than the wavelength, and a value for a range is a mean over photon energy. The dip is the lowest clear local minimum from 390 to 750 nm, and its place is only rough.", "The lowest plasmon is taken as the first energy at which ε₁ rises through zero with an ε₂ under 2, or under 5 if that zero is sharp. The strongest peak of energy loss can lie far higher. Over 8 eV ε₁ often grazes zero, so the plasmon can be many eV wide, and another zero could have counted. Its energy hasn't been tested against measurement."], "structure": {"cell": {"a": 3.464, "c": 16.923}, "sites": [["Sc", "6c", 0, 0, 0.2406], ["P", "3a", 0, 0, 0], ["O", "3b", 0, 0, 0.5]], "relaxed_in": "r²SCAN", "starting_structure": "a guess, made by putting other elements into a known structure and scaling its cell"}, "values": {"unscreened_plasma_energy_of_free_electrons_eV": 4.73, "least_unscreened_plasma_energy_over_polarisations_eV": 4.4, "polarisation_of_plasmon_and_onset": "along c", "lowest_plasmon_eV": 16.38, "interband_onset_eV": 0.5, "reflectance_percent": {"450 nm": 34, "550 nm": 27, "633 nm": 34, "650 nm": 33}, "permittivity_at_633_nm": {"ε1": 1.9, "ε2": 8.1}, "dip_in_reflectance": {"wavelength_nm": 550, "reflectance_percent": 27}, "interband_ε2": {"0.5 eV": 6.8, "0.75 eV": 17, "1 eV": 11, "1.25 eV": 5.1, "1.5 eV": 6.1, "2 eV": 7.6, "3 eV": 6.7, "5 eV": 5.6}, "colour_CIELAB": {"L*": 62, "a*": 7, "b*": -4, "C*": 8}, "sunlight_absorbed_by_an_opaque_piece_percent": 53, "daylight_through_a_10_nm_film_percent": 53, "width_of_hyperbolic_range_eV": 0.0, "absorption_of_a_small_sphere_in_water_um2_per_um3": {"400 to 700 nm": 20, "700 to 1350 nm": 16}, "mean_interband_ε2_from_800_to_2500_nm": 10}, "ground_state": {"method": "r²SCAN", "program": "dft", "energy_above_hull_meV_per_atom": 210, "magnetic_order": "none"}, "notes_on_the_results": {"notes": ["The free electrons' plasma energy is 4.73 eV (4.4 across c and 5.3 along c). The plasmon is given for light polarised along c, where the crystal conducts best. That polarisation's ε₁ first rises through zero at 1.56 eV, but with an ε₂ of 3.0 that is too damped to count as a plasmon. With such a loss a zero counts only if its width is under a fifth of its energy, and this one's width is 0.40 eV. The lowest zero that is sharp, or has little loss, is the plasmon at 16.38 eV.", "Up to 8 eV, the mean ε₂ of the transitions between bands has local peaks of 17 at 0.8 eV, 7.6 at 1.9 eV and 7.7 at 2.6 eV. For light polarised along c, the ε₂ of the transitions between bands first reaches 1 at 0.50 eV. A clear window, in which it stays under 1 just above the plasmon, is looked for only where the plasmon lies under 5 eV.", "At 633 nm, by axis, ε is 0.86 + 9.8i across c and 4.1 + 4.5i along c. Depending on the polarisation, it reflects 40% across c and 22% along c, a contrast of 18 points.", "Between 0.5 and 5 eV, a small sphere of it in water absorbs with its most prominent peak at 1.37 eV, where its cross-section for each volume is 33 μm² per μm³ and ε is −3.6 + 2.4i for the polarisation that absorbs most. By 5 eV that cross-section has risen further, to 47. The sphere's plasmon needs ε₁ near −3.5 and a small ε₂.", "From 4.48 eV to 5.33 eV, ε₁ is negative for one polarisation and positive for another, and that is the widest of several such stretches. But to count as hyperbolic it has to be larger in size than ε₂ in both, and no such range is 0.05 eV wide. Within that stretch it comes nearest at 4.96 eV, where ε is 3.8 + 5.1i across c and −1.3 + 6.7i along c."]}, "run_times": {"this_property": ["r²SCAN single point with independent-particle optics (4 atoms, 1,323 k-points, 46 bands, k·p interpolation between the k-points): 29 s on 4 vCPUs (AMD EPYC)."]}}